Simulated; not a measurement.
{"about": "The threshold displacement energy is the least kinetic energy that one atom of a crystal has to be given for a defect to be left behind. It decides which ions and electrons damage the crystal in plasma etching, ion implantation and electron microscopy, and it depends strongly on the direction of the kick.", "case": "As, bonded to 4 Ga, in GaAs (zinc blende structure), kicked in one direction (random direction 4, along [1 0.08 0.09], 55° from pointing at a bonded neighbour)", "series": ["Displacing As, bonded to 4 Ga, in GaAs (zinc blende structure), as the kick's direction (indexed in cubic axes) changes", "Displacing an atom X, bonded to 4 A, in crystals AX of the zinc blende structure, with the kick's direction fixed (random direction 4, along [1 0.08 0.09], 55° from pointing at a bonded neighbour), as the crystal changes"], "method": "Born–Oppenheimer molecular dynamics in r²SCAN, in VASP (plane waves to 300 eV, the PAW files Ga, As, one mean-value k-point, no spin, and Gaussian smearing of 0.1 eV), in a cell of 144 atoms at the lattice constants of r²SCAN. One atom of the relaxed crystal is given the kick, and our own velocity Verlet integrator moves the atoms on VASP's forces. Friction on the half of the atoms that lie farthest from the kick stands in for the rest of the crystal. A trajectory ends once every atom is back on a site of its own element, though not necessarily its first one, or once the damage has stopped changing. What is left is then relaxed, and counts as damage if an atom is still out of place and the cell lies over 0.5 eV above the perfect one. The kick is raised in strides of 20%, or more while no atom gets far, and the first stride that leaves damage is halved. Where an atom first went over 1.8 bonds and came back, at under two thirds of the threshold, the kicks 9.5% on either side are tried too.", "limits": "The nuclei are classical and start at rest, with no thermal or zero-point motion, which would blur the threshold. The electrons stay in their lowest state without spin, so excited states and doping play no part. The cell as a whole is neutral, though a vacancy and an interstitial in it can take opposite charges. Damage counts as lasting if it's still there at the end, however small the barrier to its healing, so much of it may not survive at room temperature. A stronger kick doesn't always leave more damage, and a narrow window of damage can be missed between the kicks that were tried, or below them.", "tests_of_the_method": "The cell's size, the friction and the rules for ending a trajectory were tested without DFT, on 180 thresholds in eight classical models of Si, diamond, SiC, GaN, CdTe, quartz and MgO, against longer runs in cells of about 4,000 atoms with no friction, and with the damage relaxed in both. Of the thresholds for any damage, 60% were the same and 86% within 20%, but 8% differed by over a factor of 1.5, and those for a vacancy and an interstitial did about as well. In the same models a search in steps of 9.5% found a lower window of damage in a tenth of the cases, a median 30% lower. The PAW files' errors at short range are from two free atoms' energy in r²SCAN, in VASP at 400 eV, less that with all electrons, in PySCF. Of 24 relaxed vacancy–interstitial pairs that were drawn at random (in Al2O3, AlN, GaAs, Ge, MgO, Si3N4, SiC, SiGe, SiO2), and run for 0.5 ps at about 250 K, 24 lasted. ", "lab_check": "In tetrahedral semiconductors this method passed its check against measurements. It sets r²SCAN's least threshold for a vacancy and an interstitial, over 10 to 16 directions, against one study's least threshold for each atom, as measured by irradiation with electrons: Si in Si, 10.4 against 12.9 eV (−19%, Loferski and Rappaport, Phys. Rev. 111, 432 (1958)); Ge in Ge, 9.52 against 14.5 eV (−34%, Loferski and Rappaport, Phys. Rev. 111, 432 (1958)); C in diamond, 31.1 against 35 eV (−11%, Phys. Rev. B 14, 3690 (1976)); C in SiC (3C), 18 against 21 eV (−14%, Limoge, C. R. Physique 9, 370 (2008)); As in GaAs, 10.4 against 10 eV (+4%, Barry et al., IEEE Trans. Nucl. Sci. 37, 1726 (1990)); P in InP, 10.4 against 8 eV (+30%, Massarani and Bourgoin, Phys. Rev. B 34, 2470 (1986)); Ga in GaN, 23.7 against 19 eV (+25%, IEEE Trans. Nucl. Sci. (2002)). The median error is 19%, against a pass mark of 25%. Of the 13 pairs whose measured values differ by a factor of 1.5 or more, 11 are in the right order, against a mark of 80%, and the error in their log ratios is 32% of those ratios' size, against a mark of 50%. Our rule for an empty site was changed after InP's first results had been seen. That is 7 of the 14 atoms that were planned, and the rest were left out for their cost and their little use in chips. Indium in InP wasn't among them, as its two measurements disagree (3 to 4 eV, and 6.7), but our 10.4 eV is at least 55% over both, and with 6.7 the pairs' order would just miss its mark. Our damage may be among any element and has to last only a picosecond or less, whereas a measurement is put down to one element, and sees only defects that last far longer.", "crystal_in_r²SCAN": {"name": "GaAs (zinc blende structure)", "axes_in_which_directions_are_indexed_Å": {"a": [5.67, 0.0, 0.0], "b": [0.0, 5.67, 0.0], "c": [0.0, 0.0, 5.67]}, "volume_per_atom_Å³": 22.78, "masses_Da": {"Ga": 69.72, "As": 74.92}, "shortest_distance_between_the_supercell's_images_Å": 16.5, "the_struck_atom's_bonds_Å": {"Ga": [2.46, 2.46, 2.46, 2.46]}, "the_struck_atom's_Bader_charge": -0.66, "mean_Bader_charges": {"Ga": 0.66, "As": -0.66}}, "direction": {"name": "random direction 4, along [1 0.08 0.09], 55° from pointing at a bonded neighbour", "unit_vector": [0.992, 0.084, 0.091], "atoms_near_its_line": [{"element": "Ga", "ahead_Å": 1.4, "aside_Å": 2.02}, {"element": "Ga", "ahead_Å": 1.42, "aside_Å": 2.0}, {"element": "Ga", "ahead_Å": 4.47, "aside_Å": 1.46}]}, "threshold_displacement_energy_in_r²SCAN": {"for_any_lasting_damage": {"eV": 13.7, "between_eV": [13.1, 14.3]}, "for_a_vacancy_and_an_interstitial": {"eV": 13.7, "between_eV": [13.1, 14.3]}, "about": "Each is the middle of the two kicks that it lies between. The second needs an empty site: one that is left over when as many sites as possible are each given an atom of their own, within 0.8 of their shortest bond, or 0.65 for an atom of another element that has a nearer site. The second is usually sought up to three times the first, or 153 eV. The first also counts switched bonds and swapped atoms, if they cost over 0.5 eV. Either counts damage among any of the crystal's elements, and not only the struck one."}, "kicks_tried_in_r²SCAN": [{"kick_eV": 6.91, "outcome": "no damage: the crystal healed", "farthest_move_of_the_struck_atom_Å": 1.63, "most_kinetic_energy_of_another_atom_eV": 1.0, "fs": 163, "steps": 31, "drift_in_energy_as_percent_of_the_kick": 0.1}, {"kick_eV": 8.29, "outcome": "no damage: the crystal healed", "farthest_move_of_the_struck_atom_Å": 1.97, "most_kinetic_energy_of_another_atom_eV": 2.0, "fs": 210, "steps": 42, "drift_in_energy_as_percent_of_the_kick": -0.1}, {"kick_eV": 9.95, "outcome": "no damage: the crystal healed", "farthest_move_of_the_struck_atom_Å": 2.49, "most_kinetic_energy_of_another_atom_eV": 2.1, "fs": 320, "steps": 60, "drift_in_energy_as_percent_of_the_kick": 0.1}, {"kick_eV": 11.9, "outcome": "no damage: the crystal healed", "farthest_move_of_the_struck_atom_Å": 2.96, "most_kinetic_energy_of_another_atom_eV": 2.2, "fs": 350, "steps": 71, "drift_in_energy_as_percent_of_the_kick": 0.1}, {"kick_eV": 13.1, "outcome": "no damage: the crystal healed", "farthest_move_of_the_struck_atom_Å": 3.16, "most_kinetic_energy_of_another_atom_eV": 2.4, "fs": 491, "steps": 94, "drift_in_energy_as_percent_of_the_kick": 0.2}, {"kick_eV": 14.3, "outcome": "damage (empty sites: 1 As; atoms between sites or sharing one: 1 As and 1 Ga)", "farthest_move_of_the_struck_atom_Å": 5.21, "most_kinetic_energy_of_another_atom_eV": 1.0, "stored_energy_eV": 7.17, "fs": 879, "steps": 136, "drift_in_energy_as_percent_of_the_kick": 0.3}], "course_of_the_weakest_damaging_kick_in_r²SCAN": {"kick_eV": 14.3, "columns": ["fs", "the struck atom's distance from its site, Å", "its kinetic energy, eV", "the cell's potential energy, eV"], "rows": [[6.74, 0.4, 13.41, 0.89], [8.66, 0.52, 12.88, 1.4], [12.61, 0.74, 11.63, 2.6], [18.97, 1.07, 9.62, 4.31], [28.45, 1.51, 7.61, 5.54], [41.79, 2.07, 5.99, 6.7], [60.51, 2.73, 3.57, 9.3], [91.61, 3.29, 0.6, 10.63], [136.28, 3.59, 0.19, 11.62], [203.78, 3.85, 0.04, 11.81], [301.28, 4.19, 0.08, 10.08], [451.28, 4.62, 0.08, 10.14], [676.28, 5.11, 0.15, 9.89]], "highest_potential_energy": {"eV": 12.39, "as_percent_of_the_kick": 87, "fs": 166.3, "the_struck_atom's_distance_from_its_site_Å": 3.75}, "most_kinetic_energy_of_another_atom": {"element": "Ga", "eV": 1.01, "fs": 84.9}, "closest_approaches_Å": {"As–As": 2.14, "As–Ga": 2.05, "Ga–Ga": 2.23}, "error_of_the_PAW_files_for_two_free_atoms_that_close_as_percent_of_the_kick": {"As–As": -0.1, "As–Ga": 0.1}}, "what_it_leaves_in_r²SCAN": {"kick_eV": 14.3, "the_struck_atom_ends": "sharing a site of Ga with an atom of Ga, 5.4 Å from its start", "empty_sites": [{"element": "As", "from_the_struck_atom's_site_Å": 0.0}], "atoms_out_of_place": 2, "those_atoms": [{"atom": "the struck As (number 1)", "moved_Å": 5.38, "nearest_site": "Ga", "from_that_site_Å": 1.48, "from_the_nearest_empty_site_or_its_periodic_image_Å": 5.38, "shares_that_site_with_number": 58, "neighbours_Å": [["Ga", 2.31], ["As", 2.42], ["As", 2.44], ["Ga", 3.01]]}, {"atom": "another Ga (number 58)", "moved_Å": 1.04, "nearest_site": "Ga", "from_that_site_Å": 1.04, "from_the_nearest_empty_site_or_its_periodic_image_Å": 5.22, "shares_that_site_with_number": 1, "neighbours_Å": [["As", 2.31], ["As", 2.34], ["As", 2.36]]}], "atoms_that_took_a_like_atom's_site": 0, "stored_energy_eV": 7.17, "stored_as_percent_of_the_kick": 50}, "energies_by_method": {"about": "Single points in VASP, without spin, on the r²SCAN structures from the kick of 14.3 eV, each less the perfect cell's energy in the same method. They show how far the methods agree on the energies behind the threshold, and aren't thresholds themselves.", "potential_energy_of_its_highest_frame": {"r²SCAN": {"eV": 12.39}, "PBEsol": {"eV": 10.93, "percent_over_r²SCAN": -11.8}, "RPBE": {"eV": 11.37, "percent_over_r²SCAN": -8.2}, "HSE06": {"eV": 12.7, "percent_over_r²SCAN": 2.5}, "with_other_settings": {"r²SCAN on four k-points": {"eV": 12.31, "percent_over_r²SCAN": -0.6}}, "the_methods_agree_on_its_sign": true}, "energy_stored_in_the_relaxed_damage": {"r²SCAN": {"eV": 7.17}, "PBEsol": {"eV": 6.12, "percent_over_r²SCAN": -14.6}, "RPBE": {"eV": 6.12, "percent_over_r²SCAN": -14.6}, "HSE06": {"eV": 7.29, "percent_over_r²SCAN": 1.6}, "with_other_settings": {"r²SCAN on four k-points": {"eV": 7.03, "percent_over_r²SCAN": -2.0}}, "the_methods_agree_on_its_sign": true}, "spin": "In r²SCAN, a start from parallel moments on the atoms around the damage finds no lower state with spin."}, "projectiles_from_r²SCAN's_threshold_for_any_damage": {"about": "The least energy with which each could hand a free atom of this element 13.7 eV, in one head-on collision. These aren't a real ion's thresholds: it loses energy on its way in and pushes on several atoms at once, but in a compound can hand on more by way of another element's atom.", "ions_eV": {"H": 261.0, "He": 71.1, "B": 31.1, "F": 21.2, "Ar": 15.1, "As": 13.7, "Xe": 14.8}, "electron_keV": 349.0}, "structures": {"about": "Lengths are in Å, positions are Cartesian, and atoms are counted from 0.", "primitive_cell": {"symbols": ["Ga", "As"], "cell": [[0.0, 2.8349, 2.8349], [2.8349, 0.0, 2.8349], [2.8349, 2.8349, 0.0]], "positions": [[0.0, 0.0, 0.0], [1.4174, 1.4174, 1.4174]]}, "struck_atom_of_the_primitive_cell": 1, "supercell_in_primitive_vectors": [[-5, 2, 2], [-2, 5, -1], [2, 1, -5]], "struck_atom_of_the_supercell": {"number": 1, "starts_at": [15.592, -9.922, -1.417]}, "supercell_after_the_kick_of_14.3_eV": {"symbols": ["Ga", "As", "Ga", "As", "Ga", "As", "Ga", "As", "Ga", "As", "Ga", "As", "Ga", "As", "Ga", "As", "Ga", "As", "Ga", "As", "Ga", "As", "Ga", "As", "Ga", "As", "Ga", "As", "Ga", "As", "Ga", "As", "Ga", "As", "Ga", "As", "Ga", "As", "Ga", "As", "Ga", "As", "Ga", "As", "Ga", "As", "Ga", "As", "Ga", "As", "Ga", "As", "Ga", "As", "Ga", "As", "Ga", "As", "Ga", "As", "Ga", "As", "Ga", "As", "Ga", "As", "Ga", "As", "Ga", "As", "Ga", "As", "Ga", "As", "Ga", "As", "Ga", "As", "Ga", "As", "Ga", "As", "Ga", "As", "Ga", "As", "Ga", "As", "Ga", "As", "Ga", "As", "Ga", "As", "Ga", "As", "Ga", "As", "Ga", "As", "Ga", "As", "Ga", "As", "Ga", "As", "Ga", "As", "Ga", "As", "Ga", "As", "Ga", "As", "Ga", "As", "Ga", "As", "Ga", "As", "Ga", "As", "Ga", "As", "Ga", "As", "Ga", "As", "Ga", "As", "Ga", "As", "Ga", "As", "Ga", "As", "Ga", "As", "Ga", "As", "Ga", "As", "Ga", "As"], "cell": [[11.3395, -8.5046, -8.5046], [11.3395, -8.5046, 8.5046], [-11.3395, -8.5046, 8.5046]], "positions": [[14.1, -10.94, -2.4], [20.58, -9.65, 0.59], [14.18, -14.13, 0.01], [15.67, -12.58, 1.19], [14.16, -16.99, 2.84], [15.58, -15.54, 4.2], [16.98, -14.09, 2.72], [18.39, -12.84, 4.31], [14.21, -19.89, 5.64], [15.59, -18.43, 7.09], [8.47, -8.5, -5.68], [9.88, -7.09, -4.26], [8.47, -11.26, -2.75], [9.92, -9.9, -1.37], [11.29, -8.48, -2.85], [12.74, -7.12, -1.43], [8.48, -14.18, 0.01], [9.87, -12.78, 1.45], [11.29, -11.39, 0.05], [12.75, -9.96, 1.38], [8.53, -17.03, 2.86], [9.94, -15.59, 4.27], [11.35, -14.17, 2.84], [12.79, -12.73, 4.22], [14.22, -11.35, 2.75], [15.66, -9.93, 4.18], [8.51, -20.06, 5.51], [10.06, -18.79, 6.91], [11.34, -17.01, 5.71], [12.76, -15.58, 7.12], [14.17, -14.16, 5.66], [15.59, -12.74, 7.09], [8.53, -22.71, 8.51], [9.98, -21.34, 9.93], [5.64, -8.48, -2.85], [7.05, -7.11, -1.38], [2.92, -14.27, 0.03], [4.28, -12.84, 1.49], [5.65, -11.38, 0.04], [7.05, -9.92, 1.43], [8.48, -8.52, 0.02], [9.92, -7.11, 1.4], [2.9, -17.02, 2.94], [4.38, -15.81, 4.5], [5.67, -14.3, 2.97], [7.07, -12.73, 4.25], [8.48, -11.33, 2.83], [9.92, -9.91, 4.23], [11.35, -8.52, 2.79], [12.81, -7.14, 4.2], [5.81, -17.5, 6.14], [7.0, -15.44, 7.0], [8.54, -14.09, 5.62], [9.96, -12.7, 7.07], [11.37, -11.3, 5.63], [12.8, -9.91, 7.07], [5.71, -19.51, 8.0], [7.02, -18.7, 9.94], [8.61, -15.98, 8.61], [10.15, -15.1, 10.18], [0.17, -11.53, -0.03], [1.43, -9.95, 1.4], [2.85, -8.49, 0.04], [4.23, -7.02, 1.48], [5.66, -5.66, 0.02], [7.07, -4.25, 1.45], [0.03, -14.24, 2.86], [1.44, -12.81, 4.27], [2.84, -11.37, 2.85], [4.23, -9.92, 4.26], [5.65, -8.5, 2.84], [7.06, -7.08, 4.25], [2.87, -14.26, 5.67], [4.21, -12.73, 7.07], [5.65, -11.33, 5.68], [7.08, -9.91, 7.08], [8.5, -8.49, 5.66], [9.95, -7.1, 7.08], [2.77, -17.45, 8.07], [4.19, -15.8, 9.68], [5.57, -14.14, 8.52], [7.05, -12.72, 9.91], [8.5, -11.31, 8.5], [9.92, -9.91, 9.93], [5.71, -16.97, 11.22], [7.11, -15.59, 12.72], [0.15, -5.47, -0.01], [1.52, -4.12, 1.47], [2.91, -2.76, 0.01], [4.31, -1.39, 1.46], [-2.83, -11.51, 2.92], [-1.42, -9.95, 4.23], [-0.02, -8.51, 2.79], [1.4, -7.07, 4.25], [2.85, -5.55, 2.97], [4.17, -4.05, 4.47], [-2.86, -14.22, 5.71], [-1.42, -12.78, 7.09], [0.01, -11.37, 5.66], [1.39, -9.91, 7.08], [2.82, -8.49, 5.67], [4.23, -7.08, 7.08], [5.62, -5.64, 5.66], [7.12, -4.3, 7.05], [0.01, -14.2, 8.5], [1.44, -12.79, 9.89], [2.81, -11.32, 8.49], [4.23, -9.91, 9.92], [5.65, -8.49, 8.49], [7.07, -7.08, 9.9], [2.87, -14.3, 11.21], [4.25, -12.82, 12.68], [5.64, -11.32, 11.33], [7.06, -9.91, 12.76], [2.9, -17.04, 14.13], [4.32, -15.65, 15.59], [0.04, -0.01, 0.01], [1.48, 1.36, 1.46], [-2.88, -5.45, 2.99], [-1.42, -4.13, 4.37], [0.01, -2.79, 2.88], [1.41, -1.39, 4.31], [-5.67, -11.34, 5.66], [-4.22, -9.95, 7.08], [-2.82, -8.52, 5.65], [-1.43, -7.08, 7.09], [0.0, -5.65, 5.68], [1.39, -4.24, 7.12], [-2.83, -11.36, 8.52], [-1.4, -9.94, 9.93], [-0.01, -8.49, 8.5], [1.42, -7.07, 9.92], [-2.84, -14.22, 11.31], [-1.33, -12.87, 12.67], [0.04, -11.36, 11.32], [1.42, -9.93, 12.78], [0.07, -14.25, 14.15], [1.56, -12.9, 15.56], [-5.67, -5.69, 5.65], [-4.28, -4.26, 7.09], [-5.61, -8.54, 8.53], [-4.24, -7.11, 9.96], [-5.69, -11.36, 11.42], [-4.2, -9.97, 12.78]]}}, "run_times": ["r²SCAN relaxation of the crystal's own cell in VASP (2 atoms): 49 s on 16 vCPUs (AMD EPYC).", "r²SCAN relaxation in VASP (144 atoms): 254 s on 32 vCPUs (Intel Xeon).", "a leg of a r²SCAN trajectory in VASP, 8 runs (144 atoms): 1,546 to 3,684 s each on 32 vCPUs (AMD EPYC, Intel Xeon).", "r²SCAN relaxation after a trajectory, in VASP (144 atoms): 1,093 s on 32 vCPUs (AMD EPYC).", "single points in VASP (r²SCAN, PBEsol, RPBE), 3 runs (144 atoms): 139 to 275 s each on 32 vCPUs (AMD EPYC, Intel Xeon).", "single point in VASP (r²SCAN), 4 runs (144 atoms): 194 to 451 s each on 32 vCPUs (AMD EPYC).", "single points in VASP (r²SCAN, HSE06), 3 runs (144 atoms): 1,281 to 1,681 s each on 32 vCPUs (AMD EPYC).", "r²SCAN single point in VASP, with Bader's charges by critic2 (144 atoms): 173 s on 32 vCPUs (AMD EPYC)."]}